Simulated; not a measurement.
{"formula": "ZrO2", "space_group": "P4_2/nmc", "property": "a dopant's or impurity's charge states, levels and formation energy", "of": {"defect": "Mg on Zr's site"}, "series": ["Guests on Zr's site in ZrO2 (P4_2/nmc)", "Mg on Zr's site in different crystals"], "results": {"r²SCAN": {"method": {"name": "r²SCAN supercell at one k-point, searched from several starting structures in PBEsol, corrected for its size, and set against HSE06's band edges, with the energies of the states that are stable or nearly so from a larger supercell of 144 atoms", "program": "VASP 6.6.1 for the supercells and the alignment of the band edges, and our DFT code for the host's permittivities, gap in HSE06 and competing phases, with our own scripts for the search, the relaxations and the size correction", "known_error": "As it's run here, against 16 measured levels of s and p elements on a site (12 in Si or Ge), this method was 0.09 eV off on average, or 7% of the gap (34% at worst), where guessing mid-gap is 31% off. That passed our mark. It gave no value for 2 more. The tests of the method as it's run here weren't blind: the calculation, and our rules for which values count, were refined after results on those cases had been seen, though nothing was fitted to them. Formation energies were checked only for 8 interstitial 3d metals in Si, and were 0.43 eV (16%) from measured ones on average, and mostly too low.", "formation_energies": "They are VASP's, all raised by 0.02 eV, which is our DFT code's difference from it on single points at a charge of −2, each with its own elements. That is because VASP's PAW files here are lighter."}, "values": {"host_band_gap_in_HSE06_eV": 5.71, "stable_charges": [0, -2], "further_charges_may_be_stable": true, "transition_levels": [{"charges": "0/-2", "above_valence_band_eV": 1.55, "below_conduction_band_eV": 4.16}], "formation_energy_with_fermi_level_at_valence_band_top_eV": {"0": 2.8, "-1": 4.86, "-2": 5.9}, "formation_energy_with_fermi_level_in_mid_gap_eV": 0.19, "growth_for_these_energies": {"favours_the_defect": "most", "chemical_potentials_from_elements_at_0_K_eV": {"Mg": -4.85, "Zr": -8.96}, "in_equilibrium_with": ["O₂ gas at 1000 K and 1 bar", "solid MgO from the Materials Project"]}}, "bader_charges": {"method": "Bader's partition of r²SCAN's density in our DFT code, on VASP's structures and spins, in units of e. They are usually much smaller than formal charges.", "by_the_cell's_charge": {"+2": {"guest": 1.77, "atom_that_it_replaces": 2.7, "nearest_neighbours": [{"element": "O", "count": 6, "mean_charge": -1.08, "in_the_perfect_crystal": -1.35}]}, "0": {"guest": 1.77, "atom_that_it_replaces": 2.7, "nearest_neighbours": [{"element": "O", "count": 5, "mean_charge": -1.25, "in_the_perfect_crystal": -1.35}]}, "−2": {"guest": 1.77, "atom_that_it_replaces": 2.7, "nearest_neighbours": [{"element": "O", "count": 4, "mean_charge": -1.42, "in_the_perfect_crystal": -1.35}]}}}, "second_code": {"method": "Our DFT code repeated the stable states in r²SCAN as single points on VASP's structures and spins, with its own PAW files and its own energies of the elements. It then searched each for a lower electronic state, with the spin free and the atoms held. The structures, the band edges, any change in a larger supercell and any hydrogen-like estimate are taken from the first calculation, so those aren't checked.", "levels_above_valence_band": {"(0/−2)": {"VASP_eV": 1.55, "dft_eV": 1.56, "difference_as_percent_of_the_gap": 0.1}}, "formation_energy_from_the_elements_in_mid_gap": {"VASP_eV": 4.29, "dft_eV": 4.31, "difference_as_percent": 0.4}, "search_by_charge": {"+2": "It found no state more than 0.05 eV lower.", "0": "It found no state more than 0.05 eV lower.", "−2": "It found no state more than 0.05 eV lower."}}}, "HSE06": {"method": {"name": "HSE06 supercell at one k-point, with the atoms relaxed from where r²SCAN left them after a search in PBEsol, and corrected for its size, with r²SCAN's changes of energy in a larger supercell of 144 atoms", "program": "Our DFT code, after the semilocal runs in VASP 6.6.1, with our own scripts for the search, the relaxations and the size correction", "known_error": "As it's run here, against 18 measured levels of s and p elements on a site (13 in Si or Ge), this method was 0.08 eV off on average, or 9% of the gap (36% at worst), and mostly too high, where guessing mid-gap is 32% off. That passed our mark. The tests of the method as it's run here weren't blind: the calculation, and our rules for which values count, were refined after results on those cases had been seen, though nothing was fitted to them."}, "values": {"host_band_gap_eV": 5.71, "stable_charges": [0, -2], "further_charges_may_be_stable": true, "transition_levels": [{"charges": "0/-2", "above_valence_band_eV": 1.66, "below_conduction_band_eV": 4.05}]}}, "DD-RSH-CAM": {"method": {"name": "DD-RSH-CAM supercell at one k-point, with the atoms relaxed from where r²SCAN left them after a search in PBEsol, and corrected for its size, with r²SCAN's changes of energy in a larger supercell of 144 atoms", "program": "Our DFT code, after the semilocal runs in VASP 6.6.1, with our own scripts for the search, the relaxations and the size correction", "known_error": "As it's run here, against 16 measured levels of s and p elements on a site (13 in Si or Ge), this method was 0.10 eV off on average, or 10% of the gap (42% at worst), and mostly too high, where guessing mid-gap is 31% off. That passed our mark. It gave no value for 2 more. The tests of the method as it's run here weren't blind: the calculation, and our rules for which values count, were refined after results on those cases had been seen, though nothing was fitted to them."}, "values": {"host_band_gap_eV": 6.64, "stable_charges": [0, -2], "further_charges_may_be_stable": true, "transition_levels": [{"charges": "0/-2", "above_valence_band_eV": 2.31, "below_conduction_band_eV": 4.32}]}}}, "formation_energy_from_the_elements_in_mid_gap": {"about": "The guest comes from its element at 0 K, and any atom that it replaces returns to its own, so no compound limits their chemical potentials. The Fermi level is in the middle of HSE06's gap, and each method has its own lowest charge there. The elements have r²SCAN's structures and magnetic orders in each method, but for weak moments and moves worth under 0.05 eV, and any change that r²SCAN found in a larger supercell is added in each. Unless it's noted otherwise, the r²SCAN and rev-vdW-DF2 values are VASP's, shifted by our DFT code's difference from it on single points in r²SCAN. The HSE06 value comes from the same code and supercells as its levels, with no dispersion forces. The rev-vdW-DF2 value comes from single points in VASP on r²SCAN's structures and spins, at each charge within 0.5 eV of the lowest in r²SCAN. HSE06's and rev-vdW-DF2's formation energies haven't been checked against measurements. HSE06's value rests on elemental Zr, and a hybrid is poorly suited to a metal with partly filled d bands.", "r²SCAN": {"program": "VASP, shifted towards our DFT code", "charge": -2, "energy_eV": 4.31}, "HSE06": {"program": "our DFT code", "charge": -2, "energy_eV": 4.42, "by_charge_with_fermi_level_at_valence_band_top_eV": {"0": 6.82, "−2": 10.13}}, "rev-vdW-DF2": {"program": "VASP, shifted towards our DFT code", "charge": -2, "energy_eV": 3.83}, "agreement": {"on_the_sign": "they agree", "spread_eV": 0.59, "spread_as_percent_of_the_mean_size": 14}}, "explaining_quantities": {"about": "These are for the first supercell, and the charges that came out stable, except those whose energy is only an estimate. Each functional relaxes from the last one's structure, and stops once it's predicted to gain under 8 meV more (16 in r²SCAN, after its first step), so distances may be a few hundredths of an Å off its own minimum, or still the last one's. One k-point can split bonds that should be equal, by as much as 6% for a soft centre in a narrow gap, and so a splitting of that size doesn't show a real distortion. A guest's move off its site may be false too. Orbitals are Kohn–Sham ones at the supercell's one k-point, which misses the band edges, and count from that functional's own valence-band top with no correction for the cell's charge, so they aren't transition levels. The nearest atoms needn't all be bonded.", "host_band_edges_on_r²SCAN's_structure_with_the_mean_potentials_aligned": {"r²SCAN": {"valence_band_top_eV": 0.0, "conduction_band_bottom_eV": 4.59}, "HSE06": {"valence_band_top_eV": -0.72, "conduction_band_bottom_eV": 4.99}}, "host_static_permittivity_in_r²SCAN_principal_values": [18.0, 76.2, 76.2], "r²SCAN": {"moments_and_shares": "within VASP's atomic spheres", "nearest_atoms_of_the_replaced_atom_Å": {"O": [2.08, 2.08, 2.08, 2.08, 2.39, 2.39, 2.39, 2.39]}, "by_charge": {"+2": {"is_settled": false, "nearest_atoms_Å": {"O": [1.91, 1.95, 2.0, 2.04, 2.08, 2.23, 2.8, 2.8]}, "guest_off_its_site_Å": 0.56, "largest_move_of_a_host_atom_Å": 1.48, "the_cell's_moment_μB": 0, "highest_filled_orbital": {"eV": 0.13, "percent_on_the_guest": 0}, "lowest_empty_orbital": {"eV": 3.89, "percent_on_the_guest": 0}}, "0": {"nearest_atoms_Å": {"O": [1.98, 2.0, 2.08, 2.1, 2.2, 2.44, 2.51, 2.66]}, "guest_off_its_site_Å": 0.31, "largest_move_of_a_host_atom_Å": 1.22, "the_cell's_moment_μB": 0, "highest_filled_orbital": {"eV": 0.03, "percent_on_the_guest": 0}, "lowest_empty_orbital": {"eV": 4.21, "percent_on_the_guest": 0}}, "-2": {"no_atom_moved_in_this_functional": true, "nearest_atoms_Å": {"O": [2.06, 2.06, 2.06, 2.06, 2.54, 2.55, 2.56, 2.56]}, "guest_off_its_site_Å": 0.01, "largest_move_of_a_host_atom_Å": 0.18, "the_cell's_moment_μB": 0, "highest_filled_orbital": {"eV": -0.06, "percent_on_the_guest": 0}, "lowest_empty_orbital": {"eV": 4.72, "percent_on_the_guest": 0}}}}, "HSE06": {"moments_and_shares": "Hirshfeld's and Voronoi's, in our DFT code", "nearest_atoms_of_the_replaced_atom_Å": {"O": [2.07, 2.07, 2.07, 2.07, 2.4, 2.4, 2.4, 2.4]}, "by_charge": {"+2": {"is_settled": false, "nearest_atoms_Å": {"O": [1.92, 1.96, 2.02, 2.06, 2.1, 2.26, 2.81, 2.86]}, "guest_off_its_site_Å": 0.57, "largest_move_of_a_host_atom_Å": 1.52, "the_cell's_moment_μB": 0, "highest_filled_orbital": {"eV": 0.08, "percent_on_the_guest": 0}, "lowest_empty_orbital": {"eV": 5.73, "percent_on_the_guest": 0}}, "0": {"nearest_atoms_Å": {"O": [2.02, 2.1, 2.12, 2.22, 2.47, 2.54, 2.65]}, "guest_off_its_site_Å": 0.31, "largest_move_of_a_host_atom_Å": 1.22, "the_cell's_moment_μB": 0, "highest_filled_orbital": {"eV": 0.0, "percent_on_the_guest": 0}, "lowest_empty_orbital": {"eV": 5.76, "percent_on_the_guest": 0}}, "-2": {"nearest_atoms_Å": {"O": [2.06, 2.06, 2.06, 2.06, 2.55, 2.56, 2.57, 2.57]}, "guest_off_its_site_Å": 0.0, "largest_move_of_a_host_atom_Å": 0.18, "the_cell's_moment_μB": 0, "highest_filled_orbital": {"eV": -0.11, "percent_on_the_guest": 0}, "lowest_empty_orbital": {"eV": 5.85, "percent_on_the_guest": 0}}}}, "DD-RSH-CAM": {"moments_and_shares": "Hirshfeld's and Voronoi's, in our DFT code", "nearest_atoms_of_the_replaced_atom_Å": {"O": [2.06, 2.06, 2.06, 2.06, 2.41, 2.41, 2.41, 2.41]}, "by_charge": {"+2": {"is_settled": false, "nearest_atoms_Å": {"O": [1.91, 1.94, 2.01, 2.05, 2.09, 2.28, 2.81, 2.88]}, "guest_off_its_site_Å": 0.58, "largest_move_of_a_host_atom_Å": 1.53, "the_cell's_moment_μB": 0, "highest_filled_orbital": {"eV": 0.06, "percent_on_the_guest": 0}, "lowest_empty_orbital": {"eV": 6.84, "percent_on_the_guest": 0}}, "0": {"nearest_atoms_Å": {"O": [2.01, 2.08, 2.11, 2.21, 2.5, 2.58, 2.64]}, "guest_off_its_site_Å": 0.32, "largest_move_of_a_host_atom_Å": 1.24, "the_cell's_moment_μB": 0, "highest_filled_orbital": {"eV": -0.02, "percent_on_the_guest": 0}, "lowest_empty_orbital": {"eV": 6.77, "percent_on_the_guest": 0}}, "-2": {"nearest_atoms_Å": {"O": [2.06, 2.06, 2.06, 2.06, 2.57, 2.57, 2.58, 2.58]}, "guest_off_its_site_Å": 0.0, "largest_move_of_a_host_atom_Å": 0.19, "the_cell's_moment_μB": 0, "highest_filled_orbital": {"eV": -0.09, "percent_on_the_guest": 0}, "lowest_empty_orbital": {"eV": 6.8, "percent_on_the_guest": 0}}}}}, "structure": {"host": {"relaxed_in": "r²SCAN", "relaxed_by": "our DFT code", "origin_choice": 2, "cell": {"a": 3.601, "c": 5.227}, "sites": [["Zr", "2a", 0.75, 0.25, 0.75], ["O", "4d", 0.25, 0.25, 0.0532]], "starting_structure": "a calculated one from the Materials Project"}, "defect_in_r²SCAN": {"supercell_vectors_Å": [[3.601, 7.202, -5.227], [3.601, 7.202, 5.227], [7.202, -3.601, -5.227]], "the_16_nearest_atoms_from_the_guest_by_charge_Å": {"+2, not settled": [["O", 1.54, 0.47, -1.03], ["O", -0.31, -1.46, 1.25], ["O", -1.29, 1.25, 0.89], ["O", -0.3, -1.41, -1.44], ["O", -1.93, 0.69, -0.31], ["O", 1.45, 0.51, 1.62], ["O", -1.81, 0.57, 2.07], ["O", -0.24, 2.44, -1.36], ["Zr", 1.5, -1.35, -2.43], ["Zr", -0.27, -3.2, 0.13], ["Zr", 3.24, 0.52, 0.13], ["Zr", 1.51, -1.28, 2.73], ["Zr", 1.48, 2.14, -2.44], ["O", 1.57, -3.15, -0.92], ["Zr", -2.11, -1.53, -2.56], ["Zr", -1.98, -1.55, 2.67]], "0": [["O", 1.56, 0.04, -1.22], ["O", -2.0, 0.03, 0.05], ["O", -0.23, -1.79, 1.04], ["O", -0.28, 1.81, 1.02], ["O", 1.67, 0.0, 1.44], ["O", -0.33, -1.74, -1.68], ["O", -0.35, 1.84, -1.67], ["O", -2.18, 0.05, 1.53], ["Zr", 3.33, 0.04, -0.18], ["Zr", 1.52, 1.77, 2.47], ["Zr", 1.5, -1.78, 2.49], ["Zr", -0.29, -3.45, -0.13], ["Zr", 1.52, -1.68, -2.69], ["Zr", -0.34, 3.5, -0.11], ["Zr", 1.46, 1.79, -2.68], ["Zr", -2.07, -1.87, 2.53]], "-2": [["O", 0.0, 1.76, 1.07], ["O", 0.01, -1.76, 1.06], ["O", -1.76, 0.0, -1.08], ["O", 1.76, 0.0, -1.07], ["O", -1.96, 0.0, 1.61], ["O", 1.97, 0.0, 1.62], ["O", 0.0, 1.97, -1.63], ["O", 0.0, -1.97, -1.63], ["Zr", -3.51, 0.02, -0.03], ["Zr", 0.02, 3.51, 0.02], ["Zr", 3.51, -0.02, -0.03], ["Zr", -0.01, -3.51, 0.01], ["Zr", -1.79, 1.79, 2.58], ["Zr", -1.77, -1.79, 2.6], ["Zr", 1.8, -1.79, 2.58], ["Zr", 1.78, 1.79, 2.6]]}}}, "notes": {"on all the methods": ["Charges from +2 to −2 were calculated, in a supercell of 60 atoms whose images lie 9.6 Å apart. There, at one mean-value k-point, away from Γ, VASP relaxed 95 defect structures with PBEsol, and then, with r²SCAN, the best at each charge that the defect held. A relaxation stops, often at its first step in the second functional, once it is predicted to gain under 4 meV more in the first or 8 meV in the second (16 after its first step), and that gain is counted. One that runs out of steps may have up to 50 meV left. The size correction (after Kumagai and Oba) uses a static permittivity of 18 to 76 by axis. Of the structures in PBEsol, 40 began from random distortions, at charges of +2, +1, 0 and −2, and 17 of these came to no usable end. Where PBEsol left other forms near the best there, the lowest few were relaxed in r²SCAN too. Next, four in PBEsol began from the best structure of a nearby charge, which led to a lower state at a charge of +2. Last, at +1 and 0, 25 in PBEsol began with two of the host's O atoms joined. That stage, with its finds carried to nearby charges, lowered the first supercell's own state by 0.94 eV at +2.", "This Mg has no valence electron left to give once the defect's charge is −2, so at 0 and +2 the further holes are on the host's atoms.", "Only the nearest neighbours are listed, so longer bonds may be left out.", "Every value leaves out spin–orbit coupling, which in r²SCAN hardly changes the host's gap.", "The host was relaxed with its symmetry kept. On a coarser k-mesh that both codes took, VASP's gap with the supercell's PAW files differs from our DFT code's in HSE06 by +0.002 eV (+0.0%), and in DD-RSH-CAM by +0.007 eV (+0.1%).", "DD-RSH-CAM's share of exact exchange comes from the electronic permittivity in r²SCAN, and wasn't made self-consistent. Fitted to the screening in the random-phase approximation on r²SCAN's bands, its inverse range is 1.49 Å⁻¹.", "The search can still miss a lower structure. In 91 settled defects of a random sample, twelve further random starting structures at each charge that they held lowered the least energy at some Fermi level by over 0.1 eV in 11, in r²SCAN's first supercell. The median of those falls was 0.4 eV (17% of the gap), and the largest 1.9 eV. Counting unstable charges too, 27 of 424 states fell by over 0.1 eV. This record's values include no such further random structures.", "To scale any error here, 0.1 eV is 1.8% of this crystal's gap in HSE06. The tests and other runs of ours that the methods' notes cite mostly used earlier builds of the programs."], "on r²SCAN": ["Aligned by the mean electrostatic potential, HSE06's valence-band top lies 0.72 eV below r²SCAN's, and its conduction-band bottom 0.40 eV above r²SCAN's, whose gap is 4.59 eV with the supercell's settings. Unless it is said below, a deep level stays put while those edges move, so its depth changes by that edge's shift.", "With r²SCAN, VASP also relaxed the states that are stable or nearly so in a larger supercell, of 144 atoms whose images lie 12.7 Å apart, and corrected them likewise. That changed their energies by +0.17 eV at +2, +0.05 eV at +1, −0.16 eV at 0, −0.09 eV at −1 and +0.07 eV at −2. The results include those changes, while the structures and the relaxation that follows a capture are the first cell's. Any other charge takes the change of the nearest one that was repeated. Counting from the valence-band top, the first cell alone gave (+2/0) at 1.28 eV; (0/−2) at 1.43 eV. Not all of that is settled. A still larger cell might move (+2/0) and (0/−2) by up to as much again, either way.", "The level (0/−2) takes more than one electron at once (negative U), and there the charge −1 lies 0.51 eV higher.", "At a charge of −2, it has 8 O at 2.06 to 2.56 Å, where Zr had 8 O at 2.07 to 2.40 Å. At a charge of 0, it has 7 O at 1.98 to 2.51 Å, where Zr had 8 O at 2.07 to 2.40 Å (of which 1 O is now 2.66 Å away), and lies 0.3 Å off the site, and one O atom has moved 1.2 Å off its site, and two O have formed a bond of 1.48 Å. At a charge of +2, it has 6 O at 1.91 to 2.23 Å, where Zr had 8 O at 2.07 to 2.40 Å (of which 2 O are now 2.80 Å away), and lies 0.6 Å off the site, and one O atom has moved 1.5 Å off its site, and two O have formed a bond of 1.45 Å.", "The following capture's numbers are only for information, and aren't settled, since the energy of one of its two charges isn't. At a charge of +2 the defect can capture an electron from the conduction-band bottom, which frees 4.25 eV. The atoms then move, by 6.0 amu^½ Å in mass-weighted distance, and give 3.56 eV to phonons, so the emission peaks at 0.69 eV. Of that relaxation, 0.29 eV is the correction for the cell's size, mostly for the ions' polarisation beyond it. The motion and its forces are only those within the cell. By the forces that set off that motion, the phonons' mean energy is 53 meV, and so the Huang–Rhys factor is 67. That makes the band 1.03 eV wide at half its height in the cold, and 1.17 eV at 300 K. The two states' parabolas cross 0.03 eV up, which is the classical barrier to capture without light. Any error in HSE06's gap passes into these energies. This capture is at the level (+2/+1), 1.46 eV above the valence-band top and 4.25 eV below the conduction-band bottom. That isn't among the levels above, since the state at a charge of +1 misses being stable by 0.34 eV where it comes nearest. In that state, with one unpaired electron and 78% of the atoms' spin on two O, it has 6 O at 1.95 to 2.53 Å, where Zr had 8 O at 2.07 to 2.40 Å (of which 2 O are now 2.62 to 2.69 Å away), and lies 0.5 Å off the site, and one O atom has moved 1.2 Å off its site, and two O have formed a bond of 1.35 Å.", "At a charge of +2, some of the holes are in a bond between the host's own O atoms. In r²SCAN the lowest such bond that we found in the perfect crystal, calculated likewise, has its own level (+2/0) 1.22 eV above the valence-band top. The defect's state in r²SCAN lies 0.20 eV higher than it would with such holes in such bonds far away, so they are taken as the host's, and that method counts no charge from +2 up. Whether a charge more positive than 0 is stable isn't known, since that turns on an energy that this method can't give.", "These numbers aren't settled, and are only for information. With the Fermi level at the valence-band top, the formation energy came out at 0.57 eV at a charge of +2 and 2.03 eV at +1. Counted from the valence-band top, the runs put the level (+2/0) at 1.11 eV.", "O₂ is taken as no richer than at 1000 K and 1 bar, and all else is at 0 K. With the Fermi level less than 2.76 eV below the conduction-band bottom its energy is below zero, so it would form until it had pushed the Fermi level back.", "HSE06 often makes so wide a gap too narrow, by a few tenths of an eV or, in the widest, by over 2 eV, so levels may lie further from one edge or both than is given, and one just inside the true gap may be missed. The edges' error also passes into the formation energies of charged states, and of those with a shallow or localised carrier.", "The chemical potentials rest on energies at 0 K in r²SCAN, by our DFT code, of the elements, the host and any competing phases, each relaxed within its symmetry and searched for lower magnetic states in small cells. Those phases were picked from lists of known and predicted crystals by earlier calculations and learned potentials' estimates, so one may have been missed. Unmeasured cells that seem to be only the host with a little of the guest weren't counted.", "Between the charges +2 and 0 this Mg's Bader charge changes by only 0.01 e, so the carriers that make that difference probably lie mostly on the host's atoms.", "Between the charges 0 and −2 this Mg's Bader charge changes by only 0.01 e, so the carriers that make that difference probably lie mostly on the host's atoms."], "on HSE06": ["Our DFT code then relaxed the perfect cell and five of the defect's structures in HSE06, on the same lattice. The perfect cell's atoms moved by up to 0.02 Å, which gained 0.02 eV, and the defect's structures were given the same moves beforehand. The valence-band top and the gap of 5.71 eV are HSE06's by our DFT code for the crystal's own cell, whose atoms were relaxed likewise, but on a k-mesh and with its symmetry kept. That hardly changed the gap.", "At a charge of +2, some of the holes are in a bond between the host's own O atoms. In HSE06 the lowest such bond that we found in the perfect crystal, calculated likewise, has its own level (+2/0) 1.36 eV above the valence-band top. The defect's state in HSE06 lies 0.28 eV higher than it would with such holes in such bonds far away, so they are taken as the host's, and that method counts no charge from +2 up. Whether a charge more positive than 0 is stable isn't known.", "At each structure's end our DFT code searched for a lower electronic state, with the net spin free. The atoms were held in that search, so it can miss a state that is lower only once they have moved. For the states that count it found none more than 0.03 eV lower.", "With r²SCAN, VASP also relaxed the states that are stable or nearly so in a larger supercell, of 144 atoms whose images lie 12.7 Å apart, and corrected them likewise. That changed their energies by +0.17 eV at +2, +0.05 eV at +1, −0.16 eV at 0, −0.09 eV at −1 and +0.07 eV at −2. HSE06 wasn't run in that cell, and its energies at those charges are given the same changes. A still larger cell might move a level by up to as much again, either way. Any other charge takes the change of the nearest one that was repeated.", "As the Fermi level rises through the gap, the defect's charge seems to go from +2 to 0, then −2. (+2/0) isn't settled, and came out 1.22 eV above the valence-band top and 4.49 eV below the conduction-band bottom. It takes more than one electron at once (negative U), and there the charge +1 lies 0.40 eV higher. (0/−2) lies 1.66 eV above the valence-band top and 4.05 eV below the conduction-band bottom. It takes more than one electron at once (negative U), and there the charge −1 lies 0.70 eV higher.", "Counting from the valence-band top, the study from r²SCAN's energies, in the same gap, has (+2/0) at 1.11 eV; (0/−2) at 1.55 eV. Not all of that study's levels are settled.", "At a charge of −2, it has 8 O at 2.06 to 2.57 Å, where Zr had 8 O at 2.07 to 2.41 Å. At a charge of +2, it has 6 O at 1.92 to 2.26 Å, where Zr had 8 O at 2.07 to 2.41 Å (of which 2 O are now 2.81 to 2.86 Å away), and lies 0.6 Å off the site, and one O atom has moved 1.5 Å off its site, and two O have formed a bond of 1.42 Å.", "The defect's own relaxation in HSE06 gained 0.11 eV at +2, 0.15 eV at +1, 0.04 eV at 0, 0.05 eV at −1 and 0.01 eV at −2.", "The following capture's numbers are only for information, and aren't settled, since one of its two states isn't counted as stable. At a charge of +2 the defect can capture an electron from the conduction-band bottom, which frees 4.09 eV. The atoms then move, by 6.4 amu^½ Å in mass-weighted distance, and give 4.04 eV to phonons, so the emission peaks at 0.05 eV. Of that relaxation, 0.28 eV is the correction for the cell's size, mostly for the ions' polarisation beyond it. The motion and its forces are only those within the cell. By the forces that set off that motion, the phonons' mean energy is 41 meV, and so the Huang–Rhys factor is 99. That makes the band 0.95 eV wide at half its height in the cold, and 1.18 eV at 300 K. The two states' parabolas cross 0.00 eV up, which is the classical barrier to capture without light. Any error in HSE06's gap passes into these energies. This capture is at the level (+2/+1), 1.62 eV above the valence-band top and 4.09 eV below the conduction-band bottom. That isn't among the levels above, since the state at a charge of +1 misses being stable by 0.40 eV where it comes nearest. In that state, with one unpaired electron and 88% of the atoms' spin on two O, it has 6 O at 1.96 to 2.58 Å, where Zr had 8 O at 2.07 to 2.41 Å (of which 2 O are now 2.67 to 2.71 Å away), and lies 0.5 Å off the site, and one O atom has moved 1.2 Å off its site, and two O have formed a bond of 1.30 Å.", "HSE06 often makes so wide a gap too narrow, by a few tenths of an eV or, in the widest, by over 2 eV, so levels may lie further from one edge or both than is given, and one just inside the true gap may be missed."], "on DD-RSH-CAM": ["Our DFT code then relaxed the perfect cell and five of the defect's structures in DD-RSH-CAM, on the same lattice. The perfect cell's atoms moved by up to 0.03 Å, which gained 0.08 eV, and the defect's structures were given the same moves beforehand. The valence-band top and the gap of 6.64 eV are DD-RSH-CAM's by our DFT code for the crystal's own cell, whose atoms were relaxed likewise, but on a k-mesh and with its symmetry kept. That widened the gap by 0.03 eV. DD-RSH-CAM's share of exact exchange falls from 100% at short range to 20% at long range, which is the inverse of the crystal's electronic permittivity, and is half way between at 0.3 Å. Where a band edge is made of d levels whose shell isn't full, DD-RSH-CAM's gap can be far too wide: by 1 to 3 eV in the monoxides from MnO to NiO (Liu et al., 2020, J. Phys.: Condens. Matter 32, 015502). In our tests it is 0.7 eV too wide in TiO₂, whose shell is empty, and in LiCoO₂, whose cobalt has no moment, it is 6.5 eV where HSE06 gives 4.2.", "At a charge of +2, some of the holes are in a bond between the host's own O atoms. In DD-RSH-CAM the lowest such bond that we found in the perfect crystal, calculated likewise, has its own level (+2/0) 1.98 eV above the valence-band top. The defect's state in DD-RSH-CAM lies 0.24 eV higher than it would with such holes in such bonds far away, so they are taken as the host's, and that method counts no charge from +2 up. Whether a charge more positive than 0 is stable isn't known.", "At each structure's end our DFT code searched for a lower electronic state, with the net spin free. The atoms were held in that search, so it can miss a state that is lower only once they have moved. For the states that count it found none more than 0.03 eV lower.", "With r²SCAN, VASP also relaxed the states that are stable or nearly so in a larger supercell, of 144 atoms whose images lie 12.7 Å apart, and corrected them likewise. That changed their energies by +0.17 eV at +2, +0.05 eV at +1, −0.16 eV at 0, −0.09 eV at −1 and +0.07 eV at −2. DD-RSH-CAM wasn't run in that cell, and its energies at those charges are given the same changes. A still larger cell might move a level by up to as much again, either way. Any other charge takes the change of the nearest one that was repeated.", "As the Fermi level rises through the gap, the defect's charge seems to go from +2 to 0, then −2. (+2/0) isn't settled, and came out 1.86 eV above the valence-band top and 4.78 eV below the conduction-band bottom. It takes more than one electron at once (negative U), and there the charge +1 lies 0.36 eV higher. (0/−2) lies 2.31 eV above the valence-band top and 4.32 eV below the conduction-band bottom. It takes more than one electron at once (negative U), and there the charge −1 lies 0.54 eV higher.", "Counting from the valence-band top, the study from r²SCAN's energies, in HSE06's gap of 5.7 eV, has (+2/0) at 1.11 eV; (0/−2) at 1.55 eV. That puts (+2/0) 4.59 eV and (0/−2) 4.16 eV below HSE06's conduction-band bottom. Not all of that study's levels are settled.", "At a charge of −2, it has 8 O at 2.06 to 2.58 Å, where Zr had 8 O at 2.06 to 2.42 Å. At a charge of +2, it has 6 O at 1.91 to 2.28 Å, where Zr had 8 O at 2.06 to 2.42 Å (of which 2 O are now 2.81 to 2.88 Å away), and lies 0.6 Å off the site, and one O atom has moved 1.5 Å off its site, and two O have formed a bond of 1.39 Å.", "The defect's own relaxation in DD-RSH-CAM gained 0.22 eV at +2, 0.28 eV at +1, 0.08 eV at 0, 0.10 eV at −1 and 0.01 eV at −2.", "The following capture's numbers are only for information, and aren't settled, since one of its two states isn't counted as stable. At a charge of +2 the defect can capture an electron from the conduction-band bottom, which frees 4.42 eV. Its luminescence isn't settled, since a carrier has a wide orbital, which in so small a cell gains too much by exchange with itself, so these numbers are only for information. The atoms then move, by 6.4 amu^½ Å in mass-weighted distance, and give 4.25 eV to phonons, so the emission peaks at 0.17 eV. Of that relaxation, 0.26 eV is the correction for the cell's size, mostly for the ions' polarisation beyond it. The motion and its forces are only those within the cell. By the forces that set off that motion, the phonons' mean energy is 29 meV, and so the Huang–Rhys factor is 145. That makes the band 0.83 eV wide at half its height in the cold, and 1.16 eV at 300 K. The two states' parabolas cross 0.00 eV up, which is the classical barrier to capture without light. Any error in DD-RSH-CAM's gap passes into these energies. This capture is at the level (+2/+1), 2.22 eV above the valence-band top and 4.42 eV below the conduction-band bottom. That isn't among the levels above, since the state at a charge of +1 misses being stable by 0.36 eV where it comes nearest. In that state, with one unpaired electron and 92% of the atoms' spin on two O, it has 5 O at 1.96 to 2.07 Å, where Zr had 8 O at 2.06 to 2.42 Å (of which 3 O are now 2.62 to 2.75 Å away), and lies 0.5 Å off the site, and one O atom has moved 1.2 Å off its site, and two O have formed a bond of 1.29 Å."]}, "run_times": ["HSE06 single point, with a search for lower states, in our DFT code (60 atoms): 11 s on one H200.", "HSE06 relaxation, with a search for lower states, in our DFT code, 5 runs (60 atoms): 10 to 23 s each on one H200.", "HSE06 band edges of the host in our DFT code (6 atoms): 7 s on 16 vCPUs (AMD EPYC).", "HSE06 relaxation of the host's own cell in our DFT code (6 atoms): 18 s on 8 vCPUs (AMD EPYC).", "HSE06 band edges of the host in our DFT code (6 atoms): 16 s on 8 vCPUs (AMD EPYC).", "HSE06 relaxation, with a search for lower states, in our DFT code (60 atoms): 323 s on 8 vCPUs (AMD EPYC).", "DD-RSH-CAM single point, with a search for lower states, in our DFT code (60 atoms): 29 s on one H200.", "DD-RSH-CAM relaxation, with a search for lower states, in our DFT code, 5 runs (60 atoms): 12 to 37 s each on one H200.", "DD-RSH-CAM band edges of the host in our DFT code (6 atoms): 8 s on 16 vCPUs (AMD EPYC).", "DD-RSH-CAM relaxation of the host's own cell in our DFT code (6 atoms): 31 s on 8 vCPUs (Intel Xeon).", "DD-RSH-CAM band edges of the host in our DFT code (6 atoms): 13 s on 8 vCPUs (AMD EPYC).", "DD-RSH-CAM relaxation, with a search for lower states, in our DFT code (60 atoms): 678 s on 8 vCPUs (Intel Xeon).", "HSE06 single point, with a search for lower states, in our DFT code (60 atoms): 371 s on 8 vCPUs (Intel Xeon).", "DD-RSH-CAM single point, with a search for lower states, in our DFT code (60 atoms): 707 s on 8 vCPUs (Intel Xeon).", "HSE06 single point of a reference in our DFT code, 2 runs (2 atoms): 24 to 41 s each on 8 vCPUs (AMD EPYC).", "r²SCAN single point, with a search for lower states, in our DFT code, 4 runs (60 atoms): 25 to 47 s each on 8 vCPUs (AMD EPYC, Intel Xeon).", "r²SCAN single point of a reference in our DFT code, 2 runs (2 atoms): 4 to 8 s each on 8 vCPUs (AMD EPYC)."]}